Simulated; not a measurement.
{"formula": "MnFeSi4", "space_group": "P4/mmm", "property": "Bader charges", "method": {"name": "r²SCAN, with Bader's analysis of the density", "program": "our DFT code", "known_error": "In our tests on over 100 crystals, our DFT code's and VASP's mean charges of an element differed by 0.01 e in the median, and by about 0.3 e at most, in perchlorates, where our DFT code's match a calculation with all the electrons."}, "notes": ["Sites are numbered by element in the order of the structure's list, and are given only where an element's atoms differ by 0.05 e or more.", "A Bader charge is not an oxidation state: in a salt it's usually smaller, and in an alloy it also counts how the atoms share the space.", "Our own script averages the atoms' charges, and gives any maximum of the density on a bond between two like atoms of a non-metal or metalloid to those atoms.", "Electrons between the atoms, as in an electride, count as an atom's unless the density has a maximum there.", "The remaining notes are on the crystal's structure and ground state.", "r²SCAN puts the magnetic metals Cr, Fe and Co too low in energy beside many of their compounds, so one that has been made can seem unstable, most of all where that element is among its competing phases.", "r²SCAN can give a metal moments that are too large, or that the real one lacks, and can choose the wrong order."], "caution": "The crystal's structure or ground state is in some doubt; see the notes after the results.", "values": {"mean_charges_e": {"Mn": -0.14, "Fe": -0.52, "Si": 0.17}, "charges_of_unlike_sites_e": {"Si1": 0.11, "Si2": 0.23}, "mean_basin_volumes_Å3": {"Mn": 10.6, "Fe": 11.4, "Si": 13.3}}, "structure": {"cell": {"a": 2.713, "c": 10.212}, "sites": [["Mn", "1a", 0, 0, 0], ["Fe", "1b", 0, 0, 0.5], ["Si", "2h", 0.5, 0.5, 0.1358], ["Si", "2h", 0.5, 0.5, 0.3656]], "relaxed_in": "r²SCAN", "starting_structure": "a calculated one from the Materials Project"}, "ground_state": {"method": "r²SCAN", "program": "our DFT code", "energy_above_hull_meV_per_atom": 61, "magnetic_order": "ferromagnetic", "kind_of_order_is_decided_in_this_method": false}, "notes_on_the_results": {"notes": ["The remaining notes are on the crystal's structure and ground state.", "The magnetic order is undecided, since the lowest states are too close to rank with confidence."]}, "run_times": {"this_property": ["Our DFT code, r²SCAN single point with Bader charges (6 atoms, 1,176 k-points, spin-polarised): 48 s on 4 vCPUs (AMD EPYC)."]}}